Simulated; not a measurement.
{"film": "amorphous In–Ga–Zn oxide (In:Ga:Zn = 4:1:1)", "defect": "one H in an oxygen vacancy", "method": "Plane-wave PAW DFT in VASP 6.6.1, with the potentials In_d, Ga_d_GW, Zn, O and H, at 450 eV, in a periodic amorphous cell of about 72 metal atoms, made self-consistent at the one k-point (¼, ¼, ¼). Each run begins with a rough one in PBEsol, which in a charged cell gives a BRMIX warning, as it starts from neutral atoms. Every run is a single point at a structure that r²SCAN relaxed in our DFT code, in a cell that a learned potential had quenched. A defect's structure is a minimum from a search about one site. It needn't be the lowest there, nor its charge the stable one. The cell has one defect for about 100 O, and a uniform background cancels any charge. Its O are matched to the perfect film's by the least movement, which also names any vacant site, and a distance from the defect is from the nearest of that site and its H. r²SCAN and LAK are meta-GGAs, and HSE06 is a screened hybrid. A quadrupole coupling, as NMR sees it, is C_Q = eQV_zz/h, where V_zz is the largest principal value in size of the electric field gradient at the nucleus, with the atoms at rest and no spin. η is that tensor's asymmetry, from 0 to 1, and near 1 the sign of C_Q means little. Q is 2.85783 for ²H, −25.58 for ¹⁷O, 772 for ¹¹⁵In, 107 for ⁷¹Ga and 122 for ⁶⁷Zn, in mb (Pyykkö, Mol. Phys. 116, 1328, 2018), the last good to 8%. The cores are frozen, so their polarisation is left out. The atoms described are any H, any hydroxyl's O, the nearest metal to any H on metal and, where electrons are trapped, the nearby metal or pair of metals whose spheres gain most s electrons in r²SCAN. Beside an H, those must also match the metals that hold the electrons in our DFT code. If that leaves no O or no metal, the most changed one is added, which is that within 4 Å whose 1s level the defect moves most, up or down. In, Ga and Zn count as bonded to O within 2.65, 2.35 and 2.5 Å, and to H within 2.45, 2.2 and 2.25, and H to O within 1.3.", "film's_making": "The film is modelled by 7 cubic, periodic and stoichiometric cells of 174 atoms, with no surface and no hydrogen of their own. A learned potential cooled each from a melt, at 10 K/ps from 1,900 to 700 K, at no pressure. 1 more of this film's cells was dropped for beginning to crystallise. r²SCAN relaxed the cells to zero pressure, though a cube keeps a shear stress of about 1 GPa, and aged them: it put a vacancy (neutral, and +2) or a proton at each O, or a hydride beside each metal atom, relaxed, undid that and relaxed again, and kept any form that was over 0.04 eV lower with no O–O or metal–metal bond. A wider search can still find lower ones. A sputtered or ALD film isn't made so, and its structure may differ.", "known_errors": "Against PySCF's r²SCAN with all electrons in 11 small molecules, the gradients at In, Ga and Zn were on average 10 to 12% too small with the usual potentials, and 2 to 4% with semicore ones, which free the next s and p shells. With either they were about 4% too small at O, and 3% too large at H. In four cells of amorphous InGaZnO₄, semicore potentials raised In's by 10%, Ga's by 9% and Zn's by 4%. No value here is corrected for that. In five defects' cells with the usual potentials, a cutoff of 600 eV or four k-points moved an element's in r²SCAN by under 1% on average. No larger cell was tried, and no second code has repeated a film.", "lab_check": "Against seven measured couplings of Zn, Ga and O in crystalline oxides and hydroxides, r²SCAN's median miss was 20%, which misses our bar of 15%, LAK's 20% and HSE06's 18%. r²SCAN's were 20 to 26% too small at three Ga, 43% at the one Zn, and up to 17% too large at three O. With semicore potentials, which we tried afterwards, its median miss was 18%. We found none at In or H, or in a film.", "series": "Quadrupole couplings: single H atoms in oxygen vacancies in amorphous In–Ga–Zn oxide (In:Ga:Zn = 4:1:1)", "cell": {"name": "cell 3, site 166", "atoms_with_no_defect": "In48 Ga12 Zn12 O102", "side_Å": 13.18, "film's_density_g/cm³": 6.37}, "charge": "+1", "hydrogen_is": "H on metal", "metals_about_the_vacant_site_in_the_perfect_film": "In2GaZn", "atoms_within_4_Å_of_the_defect_or_described_below,_by_their_numbers_in_this_cell,_xyz_in_Å": "the vacant site: 0.09 -0.06 0.23; H 173: 0.00 0.00 0.00; Ga 54: -0.31 1.38 -1.09; Zn 69: -1.92 -0.15 1.10; In 20: -0.46 -1.71 -1.44; O 118: 1.32 2.06 -0.40; O 170: -1.94 1.64 -0.10; In 6: 2.27 0.99 1.09; O 108: -0.82 -0.13 2.69; O 91: -0.60 0.15 -2.59; O 81: -2.33 -1.11 -0.64; O 86: -0.16 -2.76 0.31; In 8: 0.33 -1.98 2.26; O 78: 2.03 -0.73 2.36; O 92: 1.47 -1.54 -2.23; O 139: 3.11 -0.64 -0.08; O 169: -0.48 2.73 -2.40; O 112: 1.69 1.91 2.90; In 27: -0.39 2.29 3.23; In 42: -3.76 0.51 -0.90", "nuclei": [{"nucleus": "²H of atom 173", "is": "an H on metal", "neighbours_(and_how_many_O_each_metal_has)": "Ga at 1.79 Å (4 O), Zn at 2.21 Å (4 O), In at 2.28 Å (5 O); nearest O at 2.48 and 2.54 Å", "C_Q_MHz": {"r²SCAN": 0.026, "LAK": 0.027, "HSE06": 0.027}, "η": {"r²SCAN": 0.34, "LAK": 0.34, "HSE06": 0.31}}, {"nucleus": "¹⁷O of atom 108", "is": "the most changed O within 4 Å", "neighbours_(and_how_many_O_each_metal_has)": "Ga at 1.88 Å (4 O), Zn at 1.94 Å (4 O), In at 2.22 Å (5 O), In at 2.52 Å (6 O)", "from_the_defect_Å": 2.63, "in_the_perfect_film": "Ga at 1.85 Å (4 O), Zn at 2.00 Å (5 O), In at 2.23 Å (5 O), In at 2.43 Å (6 O)", "moved_from_there_Å": 0.12, "in_the_perfect_film_in_r²SCAN": {"C_Q_MHz": 3.46, "η": 0.55}, "C_Q_MHz": {"r²SCAN": 3.34, "LAK": 3.14, "HSE06": 3.47}, "η": {"r²SCAN": 0.89, "LAK": 0.94, "HSE06": 0.83}}, {"nucleus": "⁷¹Ga of atom 54", "is": "the nearest metal to an H on metal", "neighbours": "O at 1.88, 1.90, 1.92 and 1.96 Å; H at 1.79 Å; nearest metal In at 3.11 Å", "from_the_defect_Å": 1.79, "in_the_perfect_film": "O at 1.90, 1.91, 1.93, 1.96 and 2.00 Å; nearest metal Zn at 3.00 Å", "moved_from_there_Å": 0.05, "in_the_perfect_film_in_r²SCAN": {"C_Q_MHz": 11.2, "η": 0.68}, "C_Q_MHz": {"r²SCAN": -10.2, "LAK": -10.4, "HSE06": 10.5}, "η": {"r²SCAN": 0.99, "LAK": 0.99, "HSE06": 0.99}}], "other_atoms_within_4_Å": {"columns": "the atom (and its neighbours), its distance from the defect in Å, C_Q in MHz in the perfect film in r²SCAN, the same here in r²SCAN, LAK and HSE06, and η here in r²SCAN", "rows": ["Zn 69 (4 O and 1 H, was 5 O) 2.19 26.3 20.6 21.2 -21.3 0.99", "In 20 (5 O and 1 H, was 6 O) 2.28 270 270 268 280 0.41", "O 118 (In2Ga) 2.48 4.90 5.82 5.36 6.12 0.23", "O 170 (In2GaZn) 2.54 3.04 2.58 2.39 2.79 0.88", "In 6 (5 O, was 6 O) 2.56 204 189 187 196 0.49", "O 91 (In3Ga) 2.66 -1.65 -1.63 -1.67 1.59 0.90", "O 81 (In2Zn2) 2.66 2.86 2.97 2.76 3.11 0.70", "O 86 (In2Ga) 2.71 4.38 5.07 4.71 5.26 0.28", "In 8 (5 O) 2.81 292 331 327 348 0.46", "O 78 (In3Zn) 2.96 2.06 -1.94 -1.79 -2.02 0.88", "O 92 (In3Ga) 3.08 3.50 3.80 3.62 3.90 0.49", "O 139 (In3Ga) 3.09 3.11 3.19 3.00 3.28 0.75", "O 169 (In2Ga2) 3.66 2.58 2.74 2.55 2.87 0.29", "O 112 (In3Zn) 3.68 1.05 1.14 1.03 1.29 0.82", "In 27 (6 O) 3.84 317 338 335 355 0.88", "In 42 (6 O) 3.90 176 186 183 196 0.62"]}, "run_times": ["r²SCAN ground state, with core levels and field gradients, in VASP, 2 runs (174 atoms): 561 to 805 s each on 16 vCPUs (AMD EPYC, Intel Xeon).", "LAK ground state, with core levels and field gradients, in VASP (174 atoms): 556 s on 16 vCPUs (AMD EPYC).", "HSE06 ground state, with core levels and field gradients, in VASP (174 atoms): 3,830 s on 16 vCPUs (AMD EPYC)."]}